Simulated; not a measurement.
{"formula": "Rb2KIrO6", "space_group": "Fm-3m", "property": "orbital make-up of the electronic states", "method": {"name": "r²SCAN, with Löwdin's projections of the states", "program": "our DFT code", "known_error": "In our tests on 61 crystals, our DFT code and VASP agreed within 0.05 eV on a centre and 1 point on a share nine times in ten, but another choice of orbitals often changes a share by 10 to 60% of itself, and typically moves a centre by 0.1 eV, or by 0.3 for an early metal's d and 0.7 for a metal's p."}, "notes": ["Our DFT code projects the states on free atoms' orbitals, made orthogonal by Löwdin's method, and our own script averages over energy, so counts and shares are approximate.", "A shell's centre is the mean energy of the middle 80% of its filled states, over all its element's atoms, and its marks are the means around their 10% and 90% points. Its count includes its share of the bonds, so a formally empty shell has one too.", "What a shell has below the lowest energy that is counted, as in the 2s bands of N, O and F, is left out, so its count can be short.", "Energies are from the valence-band top, and states are counted down to −12 eV, or −17 for Rb 4p and K 3p. A shell may have gaps between its marks, so its centre is a mean and needn't be a level. Weight in a distant band can pull a mark far out, and the centre too.", "The shares of the highest filled and the lowest empty state are means over any states that are degenerate with them. Those within 0.3 eV can differ, since a flatter band nearby can outweigh that state.", "The rest of the states lies in shells that aren't named, such as most elements' outer s, or in no orbital, as between the atoms. Most metals' empty p shells aren't projected on, so their neighbours' counts and shares take in part of that weight.", "These states are calculated without spin–orbit coupling, which would split Ir 5d and Rb 4p."], "caution": "The crystal's structure or ground state is in some doubt; see the notes after the results.", "values": {"filled_shells": {"Rb 4p": {"electrons_per_atom": 6.0, "centre_eV": -9.11, "lower_mark_eV": -9.2, "upper_mark_eV": -9.0}, "K 3p": {"electrons_per_atom": 5.9, "centre_eV": -11.08, "lower_mark_eV": -11.1, "upper_mark_eV": -10.8}, "Ir 5d": {"electrons_per_atom": 5.4, "centre_eV": -6.18, "lower_mark_eV": -6.3, "upper_mark_eV": -6.1}, "O 2p": {"electrons_per_atom": 4.8, "centre_eV": -1.79, "lower_mark_eV": -5.8, "upper_mark_eV": -0.2}}, "shares_within_0.3_eV_of_the_valence_band_top_percent": {"O 2p": 99, "the rest": 1}, "shares_within_0.3_eV_of_the_conduction_band_bottom_percent": {"O 2p": 61, "Ir 5d": 32, "the rest": 7}, "shares_of_the_highest_filled_state_percent": {"O 2p": 100}, "shares_of_the_lowest_empty_state_percent": {"O 2p": 57, "Ir 5d": 33, "the rest": 9}}, "structure": {"cell": {"a": 8.841}, "sites": [["Rb", "8c", 0.25, 0.25, 0.25], ["K", "4a", 0, 0, 0], ["Ir", "4b", 0.5, 0.5, 0.5], ["O", "24e", 0.2924, 0, 0]], "relaxed_in": "r²SCAN", "starting_structure": "a calculated one from the Alexandria database"}, "ground_state": {"method": "r²SCAN", "program": "our DFT code", "energy_above_hull_meV_per_atom": 72, "magnetic_order": "none"}, "notes_on_the_results": {"notes": ["The highest energy at which Rb 4p holds most of the states is −8.95 eV, and the next band begins 2.60 eV above that. The highest energy at which K 3p holds most of the states is −11.00 eV, and the next band begins 1.65 eV above that.", "The remaining notes are on the crystal's structure and ground state.", "In our tests on compounds of Rh, Ir, Pd, Pt or Au with oxygen or a halogen, so narrow a gap in r²SCAN was typically 45 to 65% narrower than HSE06's, which may itself be too wide."]}, "run_times": {"this_property": ["Our DFT code, r²SCAN single point with density of states (10 atoms, 6×6×6 k-mesh, 11×11×11 k-mesh for the density of states): 9 s on 16 vCPUs (Intel Xeon)."]}}